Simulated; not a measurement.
{"property": "hyperfine couplings of a paramagnetic defect, as ESR and ENDOR would see them", "host": "β-Si₃N₄", "formula": "Si3N4", "defect": "Sn on a site of Si", "symbol": "Sn_Si", "charge": -1, "spin_S": "1/2", "method": "Every coupling is calculated by DFT, and not measured, in the plane-wave PAW program VASP 6.6.1 (a patched build), with the tensors as in Szász, Hornos, Marsman and Gali (Phys. Rev. B 88, 075202). Each is under its method's name: the screened hybrid HSE06; DD-PBE0, an unscreened hybrid with a share of 1/ε∞ = 0.248 of exact exchange (with ε∞ from r²SCAN in our DFT code); the meta-GGA r²SCAN; or the GGA PBEsol. With less exact exchange a trapped carrier tends to spread further. The cell has 168 sites, on r²SCAN's lattice from our DFT code, with the Γ point alone, a cutoff of 400 eV and the PAW files N, Si_GW and Sn_d_GW. The starting structure and the spin came from an earlier search over sites, shapes and spins, in r²SCAN and HSE06 in our DFT code. HSE06 relaxed it at that spin, aiming at forces under 0.05 eV/Å. Each method was then made self-consistent at that one structure and spin, from HSE06's orbitals. The contact term includes VASP's perturbative term for the core's polarisation at N, which VASP finds with a GGA's potential in every method. It leaves out the frozen core's polarisation at Si and Sn. The calculation is scalar-relativistic, with no spin–orbit coupling, and so has no g shift and no orbital term. It has no vibrations either. Nuclear spins, moments and abundances are from EasySpin's table, after Stone (IAEA INDC(NDS)-0658 and 0650).", "lab_check": "For nuclei other than transition-metal guests' own, the method passed its check against 73 measured couplings of 45 centres: HSE06's median error in a coupling's size was 7%, with 65 within 30%. DD-PBE0's was 7%, r²SCAN's 10% and PBEsol's 19%. HSE06's median error in 16 measured quadrupole couplings' sizes was 8%, and 58 of 71 centres had the point group of their source's model. Signs weren't checked, and many of the measured values were read from abstracts or from others' tables. Another 8 measured centres have no finished calculation.", "known_error": "In tests in HSE06 on a few centres, the largest coupling of the atom with the most spin changed by up to 7% in a cell twice as large (5 centres, in SiC, AlN, Si₃N₄ and HfO₂), by up to 3% with a higher cutoff and finer grids (9 centres), and by under 1% when relaxed further (10). In the first two of those tests, weaker couplings changed by up to 11% and 6%. All of those were at the Γ point. For five more centres in smaller cells of InGaZnO₄, In₂O₃ and ZnO, three of them at a mean-value point, the higher cutoff and finer grids changed none by over 4%. In narrower gaps the spin reaches further, and the errors are larger: for Se⁺ in Si, in PBEsol, 512 sites on a mesh changed the nearest Si's coupling by about 20%, and a weaker one by over a factor of two. Each PAW file was tested on a few small radicals or free ions, against all-electron X2C in PySCF in the same functional, with the coupling's operator by our own code. Each isotope below has VASP's error in a for the worst test with s-like spin, and for the worst with pure p or d spin, whose a comes from polarisation alone, where there was such a test. Those errors are percentages of the all-electron HSE06 value, and a positive one lies on the side away from zero. With p or d spin, much of r²SCAN's and PBEsol's difference from HSE06 in a is this error in the core's treatment, so b and the atoms' spins compare the functionals more fairly. The field gradients weren't tested in that way. Quadrupole couplings of B, Zn, Ga, Ge and In may be somewhat off. Searching 61 defects again, with three times the random moves, found a lower state at 7 of their 183 stable charges (4%).", "definitions": "Couplings are for H = S·A·I, with the state's whole spin S, and include the sign of the isotope's magnetic moment. The isotropic part a is the contact term. The axial part b is half of the dipolar principal value of largest size, so an axial tensor has a + 2b along its axis and a − b across it. At g = 2, 28.0 MHz splits a line by 1 mT. Vzz is the electric field gradient's principal value of largest size, and η is |Vxx − Vyy|/|Vzz|. In the methods other than HSE06, b and Vzz are from the principal values whose axes lie nearest to HSE06's. An atom's spin is the net spin, in electrons, of all the space that is nearer to it than to any other atom, so a vacancy's is shared among its neighbours. The parts by angular momentum are those within its PAW sphere, which misses much of a diffuse orbital and can take in some of a neighbour's. Places are in Å from the defect's middle. They and the axes are in the Cartesian frame of the primitive cell below. A small v is a vacancy.", "notes": ["In the search this charge was never the lowest, at any Fermi level in the gap, so it would be seen only out of equilibrium, as after light or irradiation."], "structure_in_HSE06": {"in_words": "One Sn lies 0.35 Å from a 4-fold site of Si, with 4 N at 2.03 to 2.11 Å.", "atoms_as_element_x_y_z_spin": ["Sn 0.00 0.00 0.00 0.41", "N 0.82 -1.86 0.00 0.16", "N -0.59 0.85 -1.76 0.12", "N -0.59 0.85 1.76 0.12", "N 1.94 0.83 0.00 0.00"]}, "spin_on_all_atoms_by_element": {"HSE06": {"N": 0.54, "Si": 0.05, "Sn": 0.41}, "DD-PBE0": {"N": 0.54, "Si": 0.05, "Sn": 0.41}, "r²SCAN": {"N": 0.55, "Si": 0.05, "Sn": 0.4}, "PBEsol": {"N": 0.55, "Si": 0.08, "Sn": 0.37}}, "isotopes": {"¹¹⁹Sn": {"I": "1/2", "γ/2π_MHz/T": -15.966, "natural_abundance_percent": 8.59, "tests_on_radicals": {"with s-like spin": {"all_electron_a_in_HSE06_MHz": -4108, "VASP's_error_percent": {"HSE06": -2, "r²SCAN": -3, "PBEsol": 4}}, "with pure p spin": {"all_electron_a_in_HSE06_MHz": -1134, "VASP's_error_percent": {"HSE06": -9, "r²SCAN": -22, "PBEsol": 8}}, "VASP's_error_in_b_in_HSE06_percent": 0}}, "¹⁴N": {"I": "1", "γ/2π_MHz/T": 3.078, "Q_barn": 0.02044, "natural_abundance_percent": 99.632, "tests_on_radicals": {"with s-like spin": {"all_electron_a_in_HSE06_MHz": 127, "VASP's_error_percent": {"HSE06": 2, "r²SCAN": 13, "PBEsol": 5}}, "with pure p spin": {"all_electron_a_in_HSE06_MHz": 26.2, "VASP's_error_percent": {"HSE06": 6, "r²SCAN": 67, "PBEsol": 22}}, "VASP's_error_in_b_in_HSE06_percent": 3}}, "²⁹Si": {"I": "1/2", "γ/2π_MHz/T": -8.465, "natural_abundance_percent": 4.6832, "tests_on_radicals": {"with s-like spin": {"all_electron_a_in_HSE06_MHz": -416, "VASP's_error_percent": {"HSE06": 1, "r²SCAN": -5, "PBEsol": 2}}, "with pure p spin": {"all_electron_a_in_HSE06_MHz": -145, "VASP's_error_percent": {"HSE06": 3, "r²SCAN": -15, "PBEsol": 8}}, "VASP's_error_in_b_in_HSE06_percent": -1}}}, "about_the_shells": "No symmetry was imposed on the runs. The approximate point group has those of the crystal's operations that keep the nearby atoms within 0.07 Å (0.2 Å in a flexible network, if its bonds match), and the main spins and their couplings within 15%, in HSE06 or on a mesh if one was run. Spins and tensors are averaged over it, since the supercell and its k-point often have less symmetry than the defect. Where they split like nuclei by more than that, the group found is too low. A shell is the nuclei of one element that lie about as far from the defect's middle and whose principal values match within about 5% of the largest, by symmetry or by chance. Its values are their mean, and its place, neighbours and axis are those of one of them. Only the defect's own atoms, those with the most spin and the most strongly coupled are given, and none that lies nearly as close to the defect's image in the next cell. The values are for one frozen structure, whose spin can be gathered on fewer atoms than ESR finds. A real centre that hops or tunnels between like distortions shows their average, and one on another of the host's sites may differ.", "approximate_point_group": "Cs", "shells": [{"nucleus": "¹¹⁹Sn", "count": 1, "role": "the defect's own and the one with the most spin in HSE06", "place_Å": "0.00 0.00 0.00", "neighbours": "4 N at 2.03 to 2.11 Å", "spin_on_each_atom": {"HSE06": 0.407, "DD-PBE0": 0.406, "r²SCAN": 0.401, "PBEsol": 0.368}, "spin_in_its_sphere_in_HSE06": {"s": 0.231, "p": 0.075, "d": 0.029, "f": 0.02}, "isotropic_a_MHz": {"HSE06": -11450, "DD-PBE0": -11395, "r²SCAN": -12130, "PBEsol": -11473}, "axial_b_MHz": {"HSE06": -201, "DD-PBE0": -201, "r²SCAN": -193, "PBEsol": -151}, "principal_values_in_HSE06_MHz": [-11852, -11251, -11247], "axis_of_b_in_HSE06": "0.92 0.40 0.00"}, {"nucleus": "¹⁴N", "count": 1, "place_Å": "0.82 -1.86 0.00", "from_the_nearest_atom_with_the_most_spin_Å": 2.03, "neighbours": "2 Si at 1.68 Å and 1 Sn at 2.03 Å", "spin_on_each_atom": {"HSE06": 0.164, "DD-PBE0": 0.164, "r²SCAN": 0.166, "PBEsol": 0.157}, "spin_in_its_sphere_in_HSE06": {"s": 0.019, "p": 0.108}, "isotropic_a_MHz": {"HSE06": 55.5, "DD-PBE0": 55.4, "r²SCAN": 58.1, "PBEsol": 52.0}, "core's_part_of_a_in_HSE06_MHz": -7.78, "axial_b_MHz": {"HSE06": 8.52, "DD-PBE0": 8.56, "r²SCAN": 8.76, "PBEsol": 7.9}, "principal_values_in_HSE06_MHz": [72.5, 47.1, 46.9], "axis_of_b_in_HSE06": "0.75 -0.67 0.00", "quadrupole_coupling_eQVzz/h_MHz": {"HSE06": -1.8, "DD-PBE0": -1.81, "r²SCAN": -1.75, "PBEsol": -1.65}, "η_in_HSE06": 0.39}, {"nucleus": "¹⁴N", "count": 2, "place_Å": "-0.59 0.85 1.76", "from_the_nearest_atom_with_the_most_spin_Å": 2.05, "neighbours": "2 Si at 1.67 to 1.69 Å and 1 Sn at 2.05 Å", "spin_on_each_atom": {"HSE06": 0.124, "DD-PBE0": 0.124, "r²SCAN": 0.124, "PBEsol": 0.121}, "spin_in_its_sphere_in_HSE06": {"s": 0.017, "p": 0.071}, "isotropic_a_MHz": {"HSE06": 50.2, "DD-PBE0": 50.1, "r²SCAN": 52.0, "PBEsol": 49.1}, "core's_part_of_a_in_HSE06_MHz": -4.82, "axial_b_MHz": {"HSE06": 5.69, "DD-PBE0": 5.72, "r²SCAN": 5.76, "PBEsol": 5.31}, "principal_values_in_HSE06_MHz": [61.6, 44.6, 44.4], "axis_of_b_in_HSE06": "-0.08 0.59 0.80", "quadrupole_coupling_eQVzz/h_MHz": {"HSE06": -1.89, "DD-PBE0": -1.9, "r²SCAN": -1.84, "PBEsol": -1.78}, "η_in_HSE06": 0.02}, {"nucleus": "²⁹Si", "count": 2, "place_Å": "0.59 -2.61 -1.49", "from_the_nearest_atom_with_the_most_spin_Å": 3.07, "neighbours": "4 N at 1.68 to 1.76 Å", "spin_on_each_atom": {"HSE06": 0.003, "DD-PBE0": 0.003, "r²SCAN": 0.003, "PBEsol": 0.005}, "spin_in_its_sphere_in_HSE06": {"s": -0.001, "p": -0.001}, "isotropic_a_MHz": {"HSE06": 7.33, "DD-PBE0": 7.33, "r²SCAN": 7.09, "PBEsol": 6.18}, "axial_b_MHz": {"HSE06": -0.47, "DD-PBE0": -0.47, "r²SCAN": -0.48, "PBEsol": -0.58}, "principal_values_in_HSE06_MHz": [8.1, 7.49, 6.39], "axis_of_b_in_HSE06": "0.47 0.03 0.88"}, {"nucleus": "²⁹Si", "count": 2, "place_Å": "0.31 0.14 5.87", "from_the_nearest_atom_with_the_most_spin_Å": 5.88, "neighbours": "4 N at 1.71 to 1.73 Å", "spin_on_each_atom": {"HSE06": 0.002, "DD-PBE0": 0.002, "r²SCAN": 0.002, "PBEsol": 0.003}, "spin_in_its_sphere_in_HSE06": {"s": 0.001, "p": 0.001}, "isotropic_a_MHz": {"HSE06": -6.85, "DD-PBE0": -6.69, "r²SCAN": -7.97, "PBEsol": -11.3}, "axial_b_MHz": {"HSE06": -0.32, "DD-PBE0": -0.31, "r²SCAN": -0.34, "PBEsol": -0.4}, "principal_values_in_HSE06_MHz": [-7.48, -6.58, -6.5], "axis_of_b_in_HSE06": "0.79 -0.03 0.62"}, {"nucleus": "²⁹Si", "count": 2, "place_Å": "0.30 0.17 3.00", "from_the_nearest_atom_with_the_most_spin_Å": 3.02, "neighbours": "4 N at 1.67 to 1.76 Å", "spin_on_each_atom": {"HSE06": 0.006, "DD-PBE0": 0.006, "r²SCAN": 0.006, "PBEsol": 0.008}, "spin_in_its_sphere_in_HSE06": {"p": 0.002, "d": 0.002}, "isotropic_a_MHz": {"HSE06": 4.5, "DD-PBE0": 4.5, "r²SCAN": 3.99, "PBEsol": 3.35}, "axial_b_MHz": {"HSE06": -1.15, "DD-PBE0": -1.15, "r²SCAN": -1.18, "PBEsol": -1.27}, "principal_values_in_HSE06_MHz": [6.0, 5.29, 2.2], "axis_of_b_in_HSE06": "-0.37 0.93 0.05"}, {"nucleus": "¹⁴N", "count": 1, "place_Å": "-2.90 0.87 0.00", "from_the_nearest_atom_with_the_most_spin_Å": 3.03, "neighbours": "3 Si at 1.74 to 1.77 Å", "spin_on_each_atom": {"HSE06": 0.046, "DD-PBE0": 0.047, "r²SCAN": 0.046, "PBEsol": 0.042}, "spin_in_its_sphere_in_HSE06": {"s": 0.001, "p": 0.012}, "isotropic_a_MHz": {"HSE06": 3.65, "DD-PBE0": 3.71, "r²SCAN": 4.84, "PBEsol": 2.48}, "core's_part_of_a_in_HSE06_MHz": -0.93, "axial_b_MHz": {"HSE06": 1.16, "DD-PBE0": 1.17, "r²SCAN": 1.32, "PBEsol": 0.99}, "principal_values_in_HSE06_MHz": [5.97, 2.5, 2.48], "axis_of_b_in_HSE06": "-0.66 0.75 0.00", "quadrupole_coupling_eQVzz/h_MHz": {"HSE06": -2.48, "DD-PBE0": -2.48, "r²SCAN": -2.43, "PBEsol": -2.27}, "η_in_HSE06": 0.25}, {"nucleus": "²⁹Si", "count": 2, "place_Å": "-2.17 1.39 1.52", "from_the_nearest_atom_with_the_most_spin_Å": 3.0, "neighbours": "4 N at 1.69 to 1.77 Å", "spin_on_each_atom": {"HSE06": 0.005, "DD-PBE0": 0.005, "r²SCAN": 0.004, "PBEsol": 0.007}, "spin_in_its_sphere_in_HSE06": {"p": 0.001, "d": 0.001}, "isotropic_a_MHz": {"HSE06": -2.18, "DD-PBE0": -2.12, "r²SCAN": -2.2, "PBEsol": -3.59}, "axial_b_MHz": {"HSE06": -0.96, "DD-PBE0": -0.96, "r²SCAN": -0.93, "PBEsol": -1.09}, "principal_values_in_HSE06_MHz": [-4.1, -1.43, -1.02], "axis_of_b_in_HSE06": "0.03 0.62 0.78"}], "agreement_between_methods": {"about": "Each is against HSE06. The overlap is 1 − Σ|s − s′|/Σ(|s| + |s′|) over all atoms, and is 1 where their spins are the same. The counts and the mean are over the shells above that have a principal value of 5 MHz or more in HSE06, and the mean is of the changes' sizes, in the principal value whose axis lies nearest to that of HSE06's largest. DD-PBE0 has nearly HSE06's share of exact exchange in this host, so their agreement is little test.", "DD-PBE0": {"overlap_of_the_atoms'_spins": 1.0, "shells_with_the_same_sign_of_a": "7 of 7", "same_strongest_shell": true, "mean_change_in_the_largest_principal_value_percent": 1}, "r²SCAN": {"overlap_of_the_atoms'_spins": 0.99, "shells_with_the_same_sign_of_a": "7 of 7", "same_strongest_shell": true, "mean_change_in_the_largest_principal_value_percent": 9}, "PBEsol": {"overlap_of_the_atoms'_spins": 0.94, "shells_with_the_same_sign_of_a": "7 of 7", "same_strongest_shell": true, "mean_change_in_the_largest_principal_value_percent": 18}}, "host_crystal": {"space_group": "P6_3/m", "primitive_cell_Å": ["0.0000 0.0000 -2.9061", "3.8027 -6.5865 0.0000", "-7.6055 0.0000 0.0000"], "supercell_matrix": [[0, 2, 1], [0, 1, -1], [-4, -1, 0]], "nearest_image_Å": 13.2}, "run_times": ["a rough start in PBEsol or PBEsol+U, an HSE06 relaxation, and the couplings in HSE06 and then in the three other methods, in VASP (168 atoms): 3,586 s on 16 vCPUs (Intel Xeon)."]}